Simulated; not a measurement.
{"property": "capture of carriers at a defect's level", "host": "monoclinic HfO₂", "formula": "HfO2", "space_group": "P2_1/c", "defect": "an interstitial F", "symbol": "F_i", "level": "(+1/0)", "method": "Every value is calculated by DFT, and not measured, in our plane-wave PAW DFT code. Each is under its method's name: the screened hybrid HSE06; DD-r²SCAN, which is r²SCAN with a share of 1/ε∞ = 0.22 of unscreened exact exchange; the middle-range hybrid HISS; or plain r²SCAN, whose gap is too narrow. The cell has 144 sites, on r²SCAN's lattice, with one mean-value k-point and smooth cutoffs centred on 510 eV (HSE06 and HISS) and 570 eV (DD-r²SCAN and r²SCAN). Each charge's start came from a search of many sites, shapes and spins in r²SCAN and HSE06, on an earlier build. HSE06 relaxed those starts. To find two states that a downhill path joins, one charge's structure is then given the other charge and relaxed. Each method relaxed both states at those spins, and followed each along the line through the minima, with closed shells kept unpolarised. Lower electronic states were searched for at both minima's structures, and not at the other points. The points take a looser SCF tolerance than the default, which moved a test's energy by under 0.2 meV. Where the carrier leaves its orbital on the defect, the difference of the two curves is extended as a straight line. Levels have Kumagai and Oba's correction (Phys. Rev. B 89, 195205), and count from that method's own band edges. The ions beyond the cell are added, as a second vibration that a point charge displaces, to the relaxation energies, Huang–Rhys factors, light, barriers and cross-sections. Cross-sections follow Alkauskas, Yan and Van de Walle (Phys. Rev. B 90, 075202), on each method's anharmonic curves. All take HSE06's electron–phonon coupling with the bands within 26 meV of the edge, uncorrected for the cell's charge, and a point charge's Sommerfeld factor at HSE06's harmonic mean mass. That analysis is by our own code. There is no spin–orbit coupling, dispersion term, vibrational entropy or narrowing of the gap by vibrations.", "lab_check": {"result": "This kind missed most of the marks that were set before it was compared with measurements. Only its levels passed. The figures are HSE06's, mostly for Si, Ge and GaN, and no gate oxide or silicon nitride was checked.", "levels": "Passed in HSE06 and DD-r²SCAN, and missed in the other two. 55 of 57 were found, and missed by 0.13 eV on average (10% of the gap), and by up to 0.67. DD-r²SCAN's missed by 0.13, HISS's by 0.18 and r²SCAN's by 0.28. Differences within a host missed by 0.14 eV, which is 90% of their mean size, though those over 0.2 eV had the right sign in 93% of pairs. The only three in oxides (Ga₂O₃ and ZnO) were all about 0.4 eV too shallow (34 to 71% of their depth). HSE06's gaps of GaN and AlN are 8% too narrow, and the other hybrids' 5 to 16% too wide. Oxides' gaps may be further off.", "relaxation_energies": "Missed. 20 were too large by 0.17 eV on average (53% of the measured mean), as an offset and not a factor, and the other hybrids' were larger still. In GaN about 0.07 eV of that comes from how the measured ones are defined. Changes within a host were good to 28%, and those over 0.1 eV had the right sign in 96% of pairs. Ten phonon energies were 37% too low, largely as they leave out the ions beyond the cell.", "light": "Missed. All 16 energies were too low, by 0.45 eV on average (17%; DD-r²SCAN's missed by 12% and HISS's by 11%) and by up to 1.3 in ZnO, though changes over 0.2 eV within a host all had the right sign. Ten widths in GaN were within 11% on average, but their order was unreliable.", "cross_sections": "Missed badly. 30 of 44 got a value. The 16 that release under three times their relaxation energy were off by a median factor of 10, and by up to 10⁵. The other 14 were off by a median factor of about 6,000, and by up to 10¹⁰ or more, nearly all too low, as were all 7 at attractive centres.", "barriers": "Missed. The cross-sections' own had a value for only 11, which missed by 0.02 eV on average, or as much as their size. Of the 16 classical barriers on the curves, 8 were under 0.1 eV, and the rest were 0.12 to 2.3 eV. So a high barrier or a small cross-section here doesn't show that the real capture is slow."}, "known_error": "A random sample, of 69 levels of 25 defects, was repeated in HSE06 in a cell about twice as large, at one k-point. In gaps over 2 eV the levels moved by 0.3% of the gap on average, the relaxation energies by 1.5% of their mean and the barriers by 5% of theirs. In narrower gaps those were 1.3%, 7% and 27%, the last mostly in a few cases. Cross-sections typically moved under twofold, but at worst by over 10⁵ (in Ge). By the later, fuller set of those repeats, about one in nine distances between the minima, and one in seven Huang–Rhys factors, moved by 10% or more. Searching 26 crossings in all coordinates changed their barriers by about 20% of their mean, and lowered 5 by over 0.1 eV. In a small cell, VASP's HSE06 repeated 172 sums of the two relaxation energies to 0.3% of their mean in the wider gaps, and to 0.5% in the narrower. In one more it ended in another electronic state, and was 55% higher. A barrier that rests on an extended curve is rough. Searching 61 defects again, with three times the random moves, found a lower state at 7 of their 183 stable charges (4%).", "definitions": "Q is the mass-weighted distance along the straight line from the higher charge's minimum (x = 0) to the lower's (x = 1). A charge's relaxation energy is its energy at the other's structure above its own minimum. Its phonon energy is from the cell's curvature along Q about that minimum, and its Huang–Rhys factor counts the phonons in its relaxation. A barrier on the curves is the least classical energy at which the two states meet, with the carrier at its band's edge. Tunnelling or a crossing off the line can make a real activation energy far lower, and a repulsive centre's field adds to it. Marcus's is (released − λ)²/4λ, for the mean relaxation energy λ, where the two are within twofold. A capture is inverted if it releases more than the final charge's relaxation energy. Light's energies are vertical ones, between the level and that band's edge. They're given where they lie in the gap and both charges keep the carrier on the defect, and don't show that it glows. A width is at half height, for a Gaussian. It takes one vibration along the line for all those in the cell, and so is narrower than they would give wherever soft and stiff ones both take part. A cross-section is for direct capture by many phonons alone, into one final structure, and is the coefficient over √(3kT/m), with the density-of-states mass. It leaves out capture through excited or hydrogen-like states, other vibrations, Auger capture and light, so a real one can be far larger. The carrier is taken to be in its band, though many oxides trap holes by themselves. A host's atom between the sites, with an empty site beside it, has sometimes just swung aside by about 1 Å, with its bonds whole. A small v is a vacancy.", "notes_with_values_in_HSE06_unless_they_name_another_method": ["In this host HSE06 traps a hole with no defect, about 0.11 eV from its band's edge. So a defect binds one only by as much as its level is deeper than that.", "Some of these results are doubtful; see the notes after them."], "band_gap_eV": {"HSE06": 5.72, "DD-r²SCAN": 6.58, "HISS": 6.58, "r²SCAN": 4.59}, "level_above_valence_band_eV": {"HSE06": 0.32, "DD-r²SCAN": 0.8, "HISS": 0.82}, "distance_between_the_minima_u½Å": {"HSE06": 3.36, "DD-r²SCAN": 3.55, "HISS": 3.69}, "longest_move_of_an_atom_Å": {"HSE06": 0.15, "DD-r²SCAN": 0.16, "HISS": 0.16}, "part_of_each_relaxation_energy_from_ions_beyond_the_cell_eV": 0.28, "states": [{"charge": 1, "net_spin_μB": 2, "structure_in_HSE06": "One O lies between the sites, with 5 O at 2.08 to 2.69 Å, 3 Hf at 2.14 to 2.40 Å and 1 F at 2.28 Å. One F lies 0.80 Å from a 3-fold site of O, with 3 Hf at 2.20 to 2.25 Å and 6 O at 2.28 to 2.57 Å. Those two atoms are 2.28 Å apart.", "relaxation_is_a_rough_one_from_an_extended_curve_in": "HSE06, DD-r²SCAN and HISS", "relaxation_energy_eV": {"HSE06": 0.99, "DD-r²SCAN": 1.2, "HISS": 1.31}, "phonon_energy_meV": {"HSE06": 24, "DD-r²SCAN": 25, "HISS": 26}, "Huang_Rhys_factor": {"HSE06": 33.0, "DD-r²SCAN": 40.0, "HISS": 43.0}}, {"charge": 0, "net_spin_μB": 1, "structure_in_HSE06": "One O lies between the sites, with 5 O at 2.07 to 2.66 Å, 3 Hf at 2.18 to 2.38 Å and 1 F at 2.29 Å. One F lies 0.84 Å from a 3-fold site of O, with 3 Hf at 2.19 to 2.27 Å and 6 O at 2.29 to 2.57 Å. Those two atoms are 2.29 Å apart.", "relaxation_energy_eV": {"HSE06": 1.23, "DD-r²SCAN": 1.34, "HISS": 1.43}, "phonon_energy_meV": {"HSE06": 27, "DD-r²SCAN": 27, "HISS": 28}, "Huang_Rhys_factor": {"HSE06": 38.0, "DD-r²SCAN": 42.0, "HISS": 45.0}}], "electron_capture": {"reaction": "F_i(+1) + e⁻ → F_i(0)", "centre": "attractive", "energy_released_eV": {"HSE06": 5.4, "DD-r²SCAN": 5.78, "HISS": 5.75}, "barrier_rests_on_an_extended_curve_in": "HSE06, DD-r²SCAN and HISS", "barrier_on_the_curves_eV": {"HSE06": "over 2.5", "DD-r²SCAN": "over 2.5", "HISS": "over 2.5"}, "Marcus's_barrier_eV": {"HSE06": "over 2.5", "DD-r²SCAN": "over 2.5", "HISS": "over 2.5"}, "emitted_light_eV": {"HSE06": 4.16, "DD-r²SCAN": 4.44, "HISS": 4.32}, "its_width_at_0_K_eV": {"HSE06": 0.53, "DD-r²SCAN": 0.53, "HISS": 0.54}, "doubts_on_the_cross_section": "In HSE06 the capture releases over three times its relaxation energy, where one vibration gives far too little, and other routes usually take over. An attractive centre often captures much faster through its hydrogen-like states.", "direct_multiphonon_cross_section_at_300_K_cm²": {"HSE06": "under 1e-24", "DD-r²SCAN": "under 1e-24", "HISS": "under 1e-24"}, "in_HSE06": {"coupling_eV_per_u½Å": 0.0093, "coupling_taken_at": "F_i(+1)", "Sommerfeld_factor_at_300_K": 10.0}}, "hole_capture": {"reaction": "F_i(0) + h⁺ → F_i(+1)", "centre": "neutral", "energy_released_eV": {"HSE06": 0.32, "DD-r²SCAN": 0.8, "HISS": 0.82}, "barrier_rests_on_an_extended_curve_in": "HSE06, DD-r²SCAN and HISS", "barrier_on_the_curves_eV": {"DD-r²SCAN": 0.04, "HISS": 0.05}, "Marcus's_barrier_eV": {"HSE06": 0.14, "DD-r²SCAN": 0.04, "HISS": 0.05}, "absorbed_light_that_frees_the_carrier_eV": {"HSE06": 1.56, "DD-r²SCAN": 2.14, "HISS": 2.26}, "doubts_on_the_cross_section": "A value over 1.4e-14 cm² passes what s-wave scattering allows at 300 K, so it only shows that the capture is very fast.", "direct_multiphonon_cross_section_at_300_K_cm²": {"HSE06": 1.3e-15, "DD-r²SCAN": 3.8e-14, "HISS": 2.3e-14}, "its_range_among_the_hybrids_in_decades": 1.5, "in_HSE06": {"coupling_eV_per_u½Å": 0.058, "coupling_taken_at": "F_i(+1)", "Sommerfeld_factor_at_300_K": 1.0, "coefficient_at_300_K_cm³_per_s": 8.4e-09, "cross_section_cm²": {"150 K": 2.2e-16, "450 K": 2.9e-15}, "its_activation_energy_near_300_K_eV": 0.06}}, "agreement_between_methods": {"the_level_lies": {"in the gap's lower half": "HSE06, DD-r²SCAN and HISS"}, "the_lower_barrier_on_the_curves_is": {"the hole's": "HSE06, DD-r²SCAN and HISS"}, "the_electron's_capture_is": {"inverted": "HSE06, DD-r²SCAN and HISS"}, "the_hole's_capture_is": {"not inverted": "HSE06, DD-r²SCAN and HISS"}, "range_of_λ_among_the_hybrids_as_percent_of_its_mean": 21}, "atoms_in_HSE06": {"orbital_that_takes_the_carrier": "By Löwdin's projections at x = 0.5 and one k-point, which can make like atoms differ, it has 53% on O10 (mostly p), 8% on O13 (mostly p), 6% on O2 (mostly p) and 5% on O14 (mostly p), and 19% on the half of the atoms that is furthest from the defect.", "bonds_and_near_distances_that_change_most_Å_from_+1_to_0": ["O10–Hf6 2.195 → 2.039", "O2–O10 2.52 → 2.67", "O12–Hf6 2.142 → 2.285", "Hf5–O10 2.150 → 2.041", "Hf2–O2 2.269 → 2.167", "Hf5–O11 2.085 → 2.169", "O10–Hf1 2.259 → 2.176"], "columns": "atom | place at x = 0, in Å from the defect's middle | move to x = 1, in Å | moments at x = 0 and 1, in μB | Bader charges likewise", "nearest_atoms": ["O1 | -0.33 0.47 0.99 | -0.02 0.04 -0.04 | 0.59 0.59 | -0.96 -0.96", "F1 | 0.33 -0.47 -0.99 | 0.02 -0.03 -0.01 | 0.01 0.00 | -0.81 -0.81", "O2 | -0.55 -1.01 2.44 | 0.01 -0.02 -0.12 | 0.41 0.34 | -1.11 -1.15", "Hf1 | -1.56 0.82 2.71 | 0.02 -0.04 0.04 | 0.00 0.00 | 2.77 2.78", "Hf2 | -1.18 -1.44 0.30 | 0.01 0.00 -0.01 | 0.00 0.00 | 2.79 2.79", "Hf3 | -0.76 0.74 -2.54 | 0.00 0.00 0.00 | 0.00 0.00 | 2.78 2.77", "Hf4 | 1.67 1.14 -0.16 | -0.01 0.00 0.00 | 0.01 0.01 | 2.80 2.80", "O3 | 0.49 -0.66 -3.33 | 0.00 -0.01 0.00 | 0.00 0.00 | -1.34 -1.34", "O4 | 0.60 2.77 0.44 | 0.01 0.01 0.00 | 0.03 0.03 | -1.33 -1.33", "O5 | -2.18 -0.34 -1.40 | 0.00 0.00 -0.01 | 0.00 0.00 | -1.41 -1.41", "O6 | 0.92 1.78 -2.04 | 0.00 0.00 0.00 | 0.00 0.00 | -1.36 -1.36", "O7 | 2.84 -0.38 -1.45 | 0.00 0.00 -0.01 | 0.00 0.00 | -1.40 -1.40", "O8 | 0.53 -2.50 0.57 | 0.01 -0.03 -0.02 | 0.00 0.00 | -1.35 -1.35", "O9 | -2.80 -0.32 1.19 | 0.00 -0.01 -0.01 | 0.00 0.00 | -1.40 -1.40", "O10 | -0.79 0.08 4.70 | -0.07 0.04 0.01 | 0.73 0.00 | -0.87 -1.36", "Hf5 | 1.00 1.24 4.99 | -0.14 -0.05 0.00 | 0.00 0.00 | 2.76 2.77", "O11 | 2.48 2.32 4.01 | -0.04 -0.03 0.00 | 0.00 0.00 | -1.40 -1.41", "O12 | -3.13 -2.96 6.64 | 0.00 -0.01 0.00 | 0.00 0.00 | -1.41 -1.41", "O13 | -0.34 2.58 5.72 | 0.03 0.11 -0.01 | 0.06 0.00 | -1.33 -1.36", "Hf6 | -2.12 -1.50 5.45 | 0.09 0.10 -0.04 | 0.01 0.00 | 2.78 2.77", "O14 | -1.27 -0.72 7.23 | -0.01 -0.04 0.06 | 0.03 0.00 | -1.35 -1.36"]}, "curves_in_HSE06": {"columns": "x | Q in u½Å | the cell's energy in eV above its own minimum, of F_i(+1) | of F_i(0). Brackets mark a point that the curve leaves out, as one charge's electrons are changing their state there or before it, and a dash one that wasn't obtained.", "points": ["-1.73 | -5.82 | 2.607 | –", "-1.29 | -4.32 | 1.406 | (4.324)", "-0.85 | -2.87 | 0.608 | 3.060", "-0.44 | -1.48 | 0.158 | 1.914", "0.00 | 0.00 | 0.000 | 0.949", "0.25 | 0.84 | 0.047 | 0.543", "0.50 | 1.68 | 0.170 | 0.245", "0.75 | 2.52 | (0.308) | 0.062", "1.00 | 3.36 | (0.350) | 0.000", "1.38 | 4.62 | (0.499) | 0.148", "1.75 | 5.88 | (0.939) | 0.612", "2.13 | 7.14 | (1.712) | 1.414", "2.50 | 8.41 | (2.883) | 2.616"]}, "host_crystal": {"primitive_cell_Å": ["5.1136 0.0000 -0.0068", "0.0000 5.1816 0.0000", "-0.8647 0.0000 5.2237"], "supercell_matrix": [[-1, 2, -1], [1, 2, 1], [2, -1, -1]], "nearest_image_Å": 12.4, "means_over_directions_in_r²SCAN": {"optical_permittivity": 4.55, "static_permittivity": 17.6, "mean_longitudinal_optical_phonon_meV": 83}, "masses_of_one_band_and_valley_in_HSE06": {"electron": {"density_of_states": 1.6, "harmonic_mean": 1.3}, "hole": {"density_of_states": 3.1, "harmonic_mean": 2.7}}}, "notes_on_the_results": {"notes_with_values_in_HSE06_unless_they_name_another_method": ["This F_i(+1) lies 0.22 eV above the lowest that was found at that charge, and so is metastable. The level between the two charges' lowest states is at 0.54 eV from the valence band's edge.", "The search for starts, in HSE06 or r²SCAN, met a state well under its own lowest F_i(+1), at this charge or another, in which the host had rearranged further or another defect had formed. That state wasn't taken as a start.", "In r²SCAN a carrier spread over the cell on relaxing, so there are no values.", "With no defect, this host traps two holes in HSE06 as an O–O bond, and this level is little deeper than that, if at all. "]}, "run_times": ["HSE06 relaxation and search for lower electronic states in our DFT code, 4 runs (145 atoms): 43 to 89 s each on one H100.", "HSE06 in our DFT code: both charges' relaxations, the points of both curves, and the searches for lower electronic states (145 atoms): 331 s on one H100.", "HSE06 relaxation of the perfect supercell, and band edges in the primitive cell, in our DFT code (144 atoms): 19 s on one H200.", "HSE06 electron–phonon couplings with the band edges in our DFT code (145 atoms): 131 s on one H100.", "DD-r²SCAN in our DFT code: both charges' relaxations, the points of both curves, and the searches for lower electronic states (145 atoms): 477 s on one H100.", "DD-r²SCAN relaxation of the perfect supercell, and band edges in the primitive cell, in our DFT code (144 atoms): 26 s on one H200.", "HISS in our DFT code: both charges' relaxations, the points of both curves, and the searches for lower electronic states (145 atoms): 398 s on one H100.", "HISS relaxation of the perfect supercell, and band edges in the primitive cell, in our DFT code (144 atoms): 49 s on one H200.", "r²SCAN in our DFT code: both charges' relaxations, the points of both curves, and the searches for lower electronic states (145 atoms): 2,413 s on 32 vCPUs (AMD EPYC 9755).", "r²SCAN relaxation of the perfect supercell, and band edges in the primitive cell, in our DFT code (144 atoms): 21 s on 32 vCPUs (AMD EPYC)."]}